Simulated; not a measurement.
{"formula": "Cs2SrGeCl6", "space_group": "Fm-3m", "property": "refractive index and optical absorption", "method": {"name": "r²SCAN+rVV10 by independent particles, moved to HSE06's gap, without excitons, local fields, phonons or spin–orbit coupling", "program": "dft", "known_error": "In our tests on 54 crystals with direct gaps over 1.2 eV, it missed the refractive index measured below the gap by 3% on average, while Abbe numbers were about a quarter too high, and absorption near the edge was often only half the measured."}, "notes": ["The onsets rest on HSE06's gap, which is too narrow in such halides, and leave out excitons, which lower a real edge and so take back part of that error. In our tests on five, that gap lay from 1.5 eV under the measured edge of absorption to 0.3 above it.", "The remaining notes are on the crystal's structure and ground state.", "The gap of a halide in r²SCAN+rVV10 is typically 25 to 35% too narrow, by our tests."], "structure": {"cell": {"a": 10.882}, "sites": [["Cs", "8c", 0.25, 0.25, 0.25], ["Sr", "4a", 0, 0, 0], ["Ge", "4b", 0.5, 0.5, 0.5], ["Cl", "24e", 0.2583, 0, 0]], "relaxed_in": "r²SCAN+rVV10", "starting_structure": "a calculated one from the Alexandria database"}, "values": {"refractive_index_at_long_wavelengths": 1.79, "electronic_permittivity": 3.19, "refractive_index_at_589_nm": 1.83, "abbe_number": 26, "onset_of_direct_absorption_at_1_per_μm_eV": 4.66, "onset_above_band_gap_eV": 0.01, "onset_of_direct_absorption_at_10_per_μm_eV": 4.9, "direct_absorption_at_589_nm_per_μm": 0, "efficiency_of_an_ideal_solar_cell_0.5_μm_thick_by_direct_absorption_percent": 0.0}, "ground_state": {"method": "r²SCAN+rVV10", "program": "dft", "energy_above_hull_meV_per_atom": 46, "magnetic_order": "none"}, "notes_on_the_results": {"notes": ["Every transition is moved up by 0.62 eV, which makes the least direct gap 4.66 eV, as in HSE06. That is also its band gap.", "The transition across r²SCAN+rVV10's least direct gap, at L, is allowed: its Kane energy 2|p|²/m is 1.85 eV, as a mean over polarisations.", "Up to 12 eV, the mean ε₂, smoothed by 0.1 eV, has peaks of 4.1 at 5.3 eV, 4.7 at 7.6 eV, 4.0 at 8.9 eV and 2.6 at 10.0 eV."]}, "run_times": {"this_property": ["HSE06 single point with band energies (10 atoms, 16 k-points, bands at 2 k-points): 10 s on 16 vCPUs (Intel Xeon).", "r²SCAN+rVV10 single point with independent-particle optics (10 atoms, 4×4×4 k-mesh, 103 bands, k·p interpolation between the k-points): 32 s on 4 vCPUs (Intel Xeon).", "r²SCAN+rVV10 single point with independent-particle optics (10 atoms, 4×4×4 k-mesh, 1 k-point for the optics, 32 empty bands): 12 s on 4 vCPUs (AMD EPYC).", "Together these used 5.6 vCPU-minutes."]}}